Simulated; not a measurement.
{"property": "adsorption energy", "adsorbate": "HNEtMe", "adsorbate_name": "ethylmethylamine", "adsorbate_formula": "C3H9N", "surface": "Ru(0001), with a full layer of H in fcc hollows", "series": ["Adsorption of the secondary amines on Ru(0001), with a full layer of H in fcc hollows, changing the alkyl groups", "Adsorption of HNEtMe on Ru(0001), changing how the surface is ended"], "definition": "The energy of the slab with one adsorbate, less those of the relaxed clean slab and the free adsorbate, so that a negative one means binding. It has no zero-point, thermal or spin–orbit term.", "method": "Plane-wave PAW DFT, with a dipole correction and Gaussian smearing of 0.2 eV, extrapolated to none. r²SCAN+rVV10 relaxed the slabs at a cutoff of 570 eV with a shifted 2×2 mesh, and their energies are single points with a shifted 3×3 mesh. rev-vdW-DF2 and vdW-DF2 each relaxed the lowest structure and its references again, with no search of its own (so a looser form may be lower in it) and with the slab scaled to its own lattice, at 510 eV (570 for vdW-DF2). The free adsorbate is in a box, at Γ with 0.01 eV of smearing, relaxed from a conformer that the learned potential OrbMol chose. The DFT code's cutoffs are the middle of a smooth edge, and its single points have its search for lower electronic states. The slab's runs have no spin.", "slab": "The slab was cut from the bulk crystal, with 4 atomic layers. The lowest 2 are held at the bulk's places. Its cell has 64 Ru and 16 H, and one adsorbate on one side, which is 0.99 per nm².", "search": "The learned potential PET-MAD with D3 and another learned potential proposed poses from 240 starts and 48 further moves. DFT took a few steps in 10 trials, and went on to relax 5. The search was for the whole molecule, and didn't look for its reactions, whose products may lie much lower. Starts were put in contact, so a barrier may lie between the gas and a structure here.", "known_errors": "This sort of face wasn't checked against measurements. On others r²SCAN+rVV10 mostly bound small adsorbates too strongly, with mean errors of 23% for atoms, radicals and CO on bare metals, 31% for other molecules there and 41% on bare conducting compounds. Against the RPA on its own structures, on Cu, Ru, Mo and TiN, r²SCAN+rVV10 bound molecules more strongly by 0.42 eV on average (44%, in 38 cases), and atoms and radicals by 0.45 eV (12%, in 17). rev-vdW-DF2 did so by 21% and 13%. In 70 random cases, two searches that were at least as thorough as this one differed by over 0.05 eV in five (by up to 1.2 eV, or about 50%), and in a sixth only one of them found a minimum with the molecule whole. So a lower structure is missed in a few per cent or more. In 25 cases, 1.3 to 2 times the area moved the energy by 0.02 eV on average (1%), and 0.19 at most. On ten metallic faces two more held layers moved CO's and O's energies by 0.06 eV on average (2%), and by 0.13 at most.", "adsorption_energy_eV": {"r²SCAN+rVV10": -0.65, "rev-vdW-DF2": -0.55, "vdW-DF2": -0.44}, "agreement": "The 3 functionals agree on the sign. They span 0.21 eV, or 32% of r²SCAN+rVV10's value.", "log10_of_the_desorption_rate_per_s": {"about": "Only an estimate, which takes the binding energy for the barrier. Its prefactor of 1e16 per second is assumed, and could be off by two or three powers of ten. Each 0.1 eV of error in the energy is about another, and r²SCAN+rVV10 mostly binds too strongly, so the true rate is probably higher, and may lie outside the range. A reaction may come first.", "150 °C": {"r²SCAN+rVV10": 8, "range_over_the_functionals": [8, 11]}, "300 °C": {"r²SCAN+rVV10": 10, "range_over_the_functionals": [10, 12]}}, "in_r²SCAN+rVV10": {"geometry": {"about": "A bond here is a distance within 0.4 Å of the sum of two covalent radii, or 0.3 Å with H, and a partial one within about 0.7 Å.", "binding": "Its N is near enough to the surface's Ru for a long or partial bond.", "bonds_to_the_surface": {"adsorbate N (which had bonds to 2 C and 1 H) to surface Ru (which had 3 H among its neighbours)": {"ang": [2.65], "bond_index_ICOBI": [0.16]}}, "height_of_its_lowest_N_over_the_outermost_Ru_ang": 2.74, "its_most_changed_bonds_free_and_adsorbed_ang": {"C–N": [[1.455, 1.468], [1.452, 1.461]], "C–H": [[1.106, 1.095], [1.103, 1.094], [1.09, 1.093], [1.093, 1.09]]}, "angles_free_and_adsorbed_deg": {"at its bonded N": [[108.9, 109.5, 112.6], [109.4, 109.8, 112.9]]}, "largest_move_in_the_slab_but_for_H_ang": {"Ru": 0.1}, "shortest_distance_to_its_periodic_images_ang": 6.63}, "parts_of_the_energy_eV": {"straining_the_slab": 0.14, "straining_the_adsorbate": 0.07, "joining_the_two_in_those_shapes": -0.86}, "rVV10's_term_within_the_whole_eV": -0.4, "bader_charges_e": {"net_on_the_adsorbate's_atoms": 0.14, "at_its_closest_bonds_before_and_after": {"adsorbate N (which had bonds to 2 C and 1 H)": [-1.03, -1.03], "surface Ru (which had 3 H among its neighbours)": [0.21, 0.29]}}, "dipole_of_the_free_adsorbate_debye": 0.9, "work_function_clean_and_covered_eV": [5.08, 4.04], "d_band_centre_of_the_clean_site_from_the_fermi_level_eV": {"Ru": -1.82}, "other_relaxed_structures": [{"binding": "No atom of it is within bonding distance of the surface, and it has no ordinary hydrogen bond.", "energy_from_the_same_zero_eV": -0.6}, {"binding": "Its N is near enough to the surface's Ru for a long or partial bond.", "closest_bonds": ["adsorbate N (which had bonds to 2 C and 1 H) to surface Ru (which had 3 H among its neighbours), 2.76 Å"], "energy_from_the_same_zero_eV": -0.59}, {"binding": "It has become C3H10N (with H from the slab, with no bond to the surface). Within the slab 3 Ru–H bonds opened.", "energy_from_the_same_zero_eV": -0.63}], "structure": {"about": "In Å, from the slab's nearest atom, with z along the outward normal.", "cell_ang": [[10.788, 0.0, 0.0], [-5.394, 9.343, 0.0], [0.0, 0.0, 28.0]], "adsorbate": ["C 0.74 -0.39 3.85", "C 1.19 -0.43 2.39", "N 1.37 0.88 1.77", "C 2.44 1.67 2.39", "H 0.54 -1.40 4.20", "H -0.18 0.19 3.96", "H 1.50 0.04 4.51", "H 2.13 -0.98 2.29", "H 0.45 -0.98 1.81", "H 0.50 1.40 1.80", "H 3.39 1.15 2.25", "H 2.51 2.64 1.91", "H 2.26 1.82 3.46"], "nearest_atoms_of_the_slab": ["H 0.00 0.00 0.00", "H 1.46 2.52 0.01", "H 1.48 -2.27 0.04", "H 2.92 -0.01 0.04", "H 4.16 2.38 0.04", "H -1.21 2.38 0.07", "Ru 1.47 0.83 -0.88", "H -1.24 -2.29 0.06", "H 2.83 4.74 0.06", "Ru 0.11 -1.51 -0.99", "Ru 2.82 3.18 -0.99", "H 5.52 0.06 0.06", "H 4.17 -2.29 0.06", "Ru 0.11 3.18 -0.98", "Ru -1.25 0.84 -0.98", "Ru 4.17 0.83 -0.98", "Ru 2.82 -1.51 -0.98", "H -2.58 0.06 0.06", "H 0.11 4.73 0.06"]}}, "as_the_other_functionals_relaxed_it": {"rev-vdW-DF2": {"lattice_longer_by_percent": 0.5, "distance_from_its_N_to_Ru_ang": 2.73}, "vdW-DF2": {"lattice_longer_by_percent": 3.6, "binding": "No atom of it is within bonding distance of the surface, and it has no ordinary hydrogen bond.", "distance_from_its_N_to_Ru_ang": 3.04}}, "orbital_levels_from_the_vacuum_eV": {"about": "An empty level within 1.2 eV of the vacuum is left out.", "r²SCAN+rVV10": {"free_adsorbate": {"highest_filled": -5.27}}}, "runs_below": "They are those on the slab with its adsorbate, and any that ran out of memory. The references' had like inputs, and are left out with their warnings. The first steps were stopped after six on purpose, which the DFT code can call a failure.", "run_times": ["relaxations with a learned potential, and not DFT (93 atoms): 29 s on one shared H100.", "search for poses with the learned potential PET-MAD-S 1.6.0 and D3 (93 atoms): 930 s on 16 vCPUs (AMD EPYC).", "r²SCAN+rVV10 first steps from several poses in the DFT code, 3 runs (93 atoms): 742 to 1,209 s each on 8 vCPUs (AMD EPYC, Intel Xeon).", "r²SCAN+rVV10 relaxation, 4 runs (93 atoms): 76 to 256 s each on 8 vCPUs (AMD EPYC, Intel Xeon).", "r²SCAN+rVV10 single point, 5 runs (93 atoms): 820 to 1,993 s each on 8 vCPUs (Intel Xeon).", "rev-vdW-DF2 relaxation (93 atoms): 249 s on 8 vCPUs (Intel Xeon).", "rev-vdW-DF2 single point (93 atoms): 141 s on 8 vCPUs (Intel Xeon).", "vdW-DF2 relaxation (93 atoms): 2,139 s on 8 vCPUs (Intel Xeon).", "vdW-DF2 single point (93 atoms): 352 s on 8 vCPUs (Intel Xeon)."]}